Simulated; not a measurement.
{"material": "amorphous B₇₈H₂₂ at 2.230 g/cm³", "family": "covalent amorphous films", "design": {"base": "B", "second": "H", "second_percent": 22, "third": null, "third_percent": 0, "fourth": null, "fourth_percent": 0, "packing": 102}, "nominal_atomic_percent": {"B": 78.0, "H": 22.0}, "method": "One cell of this glass, which learned potentials quenched from the melt and DFT then relaxed. One cell's values scatter about the glass's. Springs hindered gas molecules from forming while it was hot, and where there is Si they also hinder any O from bonding to C or H. The density is an input. So fast a quench leaves far more dangling bonds than a real film has, and the composition may really crystallise or unmix. VASP then calculated the cells in r²SCAN+rVV10 at one k-point, without spin. A cell counts as relaxed if no force is over 0.15 eV/Å. A learned potential proposes how the ions follow a strain or a field, and directions in which it slides are pinned. That can leave one cell's modulus a fifth too high. The moduli are Voigt's averages, an upper bound. Neighbours are counted within 0.4 Å of the sum of their covalent radii but not across four-membered rings, and their means are over the atoms other than hydrogen. The mean bond length averages each kind of bond's median, and leaves out bonds to hydrogen. The formation energy is from the elements' crystals and molecules, whose runs had their own cutoff and k-meshes, with no correction. The electrons' responses are plain r²SCAN's. The spectrum is of independent electrons on a finer mesh, with the empty bands raised by HSE06's shift. The index is at 633 nm, from ε∞ in a finite field, with that spectrum's dispersion. A defect's absorption can pull a cell's index below √ε∞.", "check_against_measurements": {"summary": "Against measurements on deposited films, at their measured densities, this method's mean error, and its root-mean-square error in a change, were: Young's modulus 15% high and 31% (9 cases, and 4 with no value); index 31% high and 76% (10 cases, and 7 with no value); dielectric constant κ 4% low and 23% (13 cases, and 1 with no value). Over amorphous materials of all sorts, they were 1% high and 2% for 50 bond lengths, and 1% high and 13% for 53 coordination numbers. The index did no better than predicting no change. No formation energy or thermal conductivity was compared.", "properties": {"Young's modulus": {"bar": "missed, with an error in a change of 31%, against a bar of 22% and 143% for predicting no change", "least_change_taken_as_resolved": "37%"}, "dielectric constant κ": {"bar": "missed, with an error in a change of 23%, against a bar of 15% and 40% for predicting no change", "least_change_taken_as_resolved": "27%"}, "mean bond length": {"bar": "missed, with an error in a change of 2.7% among films, against a bar of 2% and 22% for predicting no change", "least_change_taken_as_resolved": "4%"}, "mean coordination number": {"bar": "missed, with an error in a change of 13% (15% among films), against a bar of 10% and 69% for predicting no change", "least_change_taken_as_resolved": "17%"}}, "failed": {"refractive index": "an error in a change of 76%, against a bar of 3.5% and 18% for predicting no change"}}, "caution": "Some of these results are doubtful; see the notes after them.", "atoms_in_the_cell": {"B": 92, "H": 26}, "density_g_per_cm3": 2.23, "youngs_modulus_gpa": 313.959, "mean_coordination": 6.152, "mean_bond_length_angstrom": 1.764, "formation_energy_ev_per_atom": 0.156, "pressure_gpa": 11.948, "bulk_modulus_gpa": 178.734, "shear_modulus_gpa": 130.032, "hse06_gap_between_levels_at_gamma_ev": 0.608, "failures": ["It gave no response to a field. Its ε∞ was very uneven or far too large, as a level in the gap can make it, and is left out."], "structure_from_the_learned_potential": {"cubic_cell_side_angstrom": 9.126, "positions_angstrom": {"B": [[2.264, 6.778, 7.223], [7.928, 2.969, 9.025], [4.053, 0.624, 2.838], [3.937, 1.431, 4.475], [2.73, 3.018, 2.076], [8.388, 7.536, 3.261], [5.285, 2.295, 5.454], [5.104, 1.459, 1.83], [5.383, 4.405, 0.016], [7.906, 8.954, 8.988], [2.315, 5.043, 7.345], [8.073, 3.023, 7.291], [0.497, 8.449, 0.14], [8.799, 3.077, 3.35], [2.391, 5.136, 3.796], [7.59, 6.864, 1.741], [1.597, 2.123, 8.714], [1.744, 7.857, 2.59], [4.323, 7.001, 1.099], [8.947, 0.426, 1.221], [1.385, 0.411, 3.55], [1.915, 7.741, 8.854], [7.35, 0.562, 3.429], [6.745, 1.446, 2.063], [3.675, 7.48, 4.673], [5.335, 7.793, 0.032], [5.764, 9.051, 2.71], [0.044, 4.453, 2.266], [2.752, 1.257, 7.794], [7.317, 5.311, 4.399], [2.725, 4.422, 1.018], [3.679, 4.601, 6.41], [0.231, 3.273, 4.932], [0.279, 2.286, 6.501], [6.247, 3.122, 4.364], [1.723, 1.223, 6.46], [0.938, 2.866, 2.25], [8.93, 8.393, 7.699], [7.816, 1.573, 6.315], [0.208, 2.132, 0.688], [7.047, 4.344, 0.302], [1.742, 4.118, 8.639], [2.103, 4.431, 5.554], [6.824, 1.474, 4.972], [3.732, 4.573, 4.705], [6.37, 5.266, 8.12], [5.725, 3.006, 2.665], [4.462, 6.041, 5.575], [7.702, 1.444, 0.697], [2.6, 0.213, 2.076], [3.864, 6.026, 3.781], [2.859, 2.902, 0.328], [1.615, 2.713, 5.475], [1.862, 1.751, 1.238], [7.712, 5.133, 1.615], [9.116, 7.843, 1.783], [1.371, 8.982, 5.353], [8.671, 6.324, 4.364], [4.037, 2.354, 2.866], [2.28, 1.26, 4.797], [7.085, 1.698, 8.071], [2.291, 6.851, 3.822], [6.28, 8.866, 4.453], [1.794, 4.418, 2.427], [6.37, 6.919, 8.15], [7.323, 2.32, 3.403], [5.876, 4.45, 1.756], [1.151, 5.881, 4.732], [3.583, 7.403, 6.352], [6.541, 5.871, 2.664], [4.575, 3.208, 4.201], [4.346, 5.279, 0.988], [7.648, 6.029, 9.113], [3.771, 6.021, 7.321], [2.302, 0.209, 0.242], [1.265, 6.956, 1.048], [1.104, 5.796, 6.42], [8.867, 4.724, 3.962], [1.056, 2.154, 3.863], [8.938, 9.1, 2.939], [5.879, 7.607, 1.807], [1.205, 5.287, 1.098], [0.12, 0.509, 6.456], [2.856, 7.843, 1.154], [4.872, 6.054, 2.425], [4.837, 6.099, 8.587], [7.813, 0.321, 7.366], [6.975, 7.698, 0.393], [1.987, 7.441, 5.539], [5.273, 0.634, 5.462], [4.571, 8.854, 4.175], [0.342, 3.016, 8.227]], "H": [[4.036, 8.35, 6.868], [4.18, 3.678, 6.902], [3.379, 0.442, 8.589], [0.614, 4.699, 0.074], [5.909, 1.685, 8.098], [3.92, 2.614, 9.111], [5.264, 2.663, 6.555], [0.041, 9.08, 5.257], [6.418, 4.901, 7.017], [8.696, 6.055, 8.599], [6.737, 7.924, 4.999], [3.829, 1.617, 7.45], [7.732, 4.005, 6.769], [6.743, 4.303, 4.964], [7.592, 6.226, 5.298], [5.001, 3.449, 8.608], [4.89, 1.404, 0.679], [8.856, 7.346, 7.189], [6.546, 7.407, 7.08], [5.635, 6.108, 5.642], [2.149, 7.992, 7.661], [6.3, 5.931, 3.938], [3.119, 5.598, 0.859], [0.02, 5.583, 6.821], [4.966, 8.812, 8.7], [5.235, 0.267, 6.575]]}}, "structure_relaxed_by_dft": {"cubic_cell_side_angstrom": 9.126, "positions_angstrom": {"B": [[2.22, 6.718, 7.157], [7.907, 2.912, 8.912], [4.002, 0.597, 2.69], [3.878, 1.359, 4.342], [2.686, 2.947, 2.029], [8.203, 7.625, 3.23], [5.351, 2.272, 5.422], [5.13, 1.306, 1.716], [5.313, 4.321, 9.034], [7.838, 8.955, 8.87], [2.234, 5.018, 7.297], [8.075, 2.984, 7.172], [0.439, 8.402, 9.076], [8.796, 3.062, 3.249], [2.355, 5.132, 3.641], [7.56, 6.824, 1.682], [1.604, 2.178, 8.636], [1.719, 7.79, 2.433], [4.31, 6.959, 1.0], [8.88, 0.377, 1.054], [1.358, 0.372, 3.356], [1.848, 7.639, 8.756], [7.331, 0.479, 3.427], [6.725, 1.52, 1.981], [3.629, 7.448, 4.607], [5.336, 7.746, 8.99], [5.662, 8.969, 2.62], [9.125, 4.403, 2.172], [2.628, 1.229, 7.67], [7.26, 5.19, 4.306], [2.697, 4.361, 0.936], [3.552, 4.495, 6.276], [0.312, 3.351, 4.839], [0.232, 2.234, 6.353], [6.242, 3.11, 4.309], [1.662, 1.134, 6.319], [0.926, 2.795, 2.155], [8.794, 8.288, 7.55], [7.779, 1.539, 6.239], [0.206, 2.085, 0.621], [7.016, 4.286, 0.169], [1.724, 4.084, 8.591], [1.976, 4.42, 5.357], [6.814, 1.453, 4.892], [3.688, 4.536, 4.576], [6.337, 5.164, 7.972], [5.731, 2.981, 2.6], [4.38, 5.971, 5.462], [7.675, 1.424, 0.61], [2.575, 0.129, 1.939], [3.818, 6.022, 3.653], [2.894, 2.799, 0.326], [1.593, 2.619, 5.4], [1.823, 1.704, 1.152], [7.656, 5.072, 1.52], [9.022, 7.81, 1.713], [1.297, 8.924, 5.254], [8.567, 6.309, 4.258], [4.005, 2.296, 2.817], [2.23, 1.167, 4.646], [7.075, 1.644, 7.963], [2.252, 6.828, 3.696], [6.193, 8.741, 4.299], [1.754, 4.372, 2.336], [6.333, 6.82, 8.022], [7.35, 2.24, 3.342], [5.888, 4.369, 1.639], [1.109, 5.883, 4.619], [3.543, 7.341, 6.27], [6.518, 5.736, 2.598], [4.603, 3.215, 4.048], [4.369, 5.226, 0.888], [7.605, 5.916, 8.951], [3.705, 5.929, 7.251], [2.223, 0.091, 0.148], [1.155, 6.888, 0.96], [1.049, 5.775, 6.277], [8.884, 4.714, 3.883], [1.042, 2.138, 3.75], [8.941, 9.104, 2.815], [5.819, 7.599, 1.665], [1.141, 5.2, 0.974], [0.039, 0.452, 6.326], [2.822, 7.769, 1.021], [4.889, 6.09, 2.335], [4.818, 6.023, 8.465], [7.705, 0.235, 7.199], [6.989, 7.617, 0.296], [1.938, 7.392, 5.421], [5.195, 0.645, 5.371], [4.518, 8.809, 4.107], [0.328, 2.947, 8.106]], "H": [[3.963, 8.29, 6.82], [3.98, 3.494, 6.716], [3.22, 0.345, 8.424], [0.568, 4.583, 9.039], [5.895, 1.638, 8.012], [3.962, 2.443, 0.098], [5.398, 2.706, 6.511], [9.111, 8.982, 5.146], [6.329, 4.728, 6.89], [8.685, 5.989, 8.501], [6.528, 7.722, 4.804], [3.755, 1.584, 7.465], [7.799, 4.0, 6.677], [6.755, 4.243, 5.01], [7.517, 6.134, 5.2], [4.895, 3.41, 8.439], [4.914, 1.19, 0.566], [8.855, 7.258, 6.992], [6.516, 7.291, 6.932], [5.553, 5.989, 5.561], [1.902, 7.883, 7.519], [6.229, 5.826, 3.856], [3.143, 5.521, 0.804], [9.081, 5.546, 6.671], [4.915, 8.741, 8.517], [5.216, 0.22, 6.477]]}}, "notes_on_the_results": {"known_limit": "A later test found that the cells of amorphous B₇₈H₂₂ at 2.230 g/cm³ (a packing of 102) have partly unmixed. On average, B is 96% of the atoms in a cell's richer half and 60% in the other, where a random mix would give about 84% and 72%. The means over the cells may therefore depend on their size, and needn't be a uniform film's. "}, "run_times": ["melt and quenches on learned NEPs in LAMMPS, and an anneal on PET-MAD-S 1.6, 6 runs (118 atoms): 4,346 to 6,948 s each on 4 vCPUs (AMD EPYC, Intel Xeon).", "r²SCAN+rVV10 relaxation in VASP, 6 runs (118 atoms): 492 to 654 s each on 16 vCPUs (AMD EPYC, Intel Xeon).", "r²SCAN response to a field in VASP, 4 runs (118 atoms): 447 to 1,398 s each on 16 vCPUs (AMD EPYC, Intel Xeon).", "r²SCAN+rVV10 force constants in VASP, 3 runs (118 atoms): 378 to 992 s each on 16 vCPUs (AMD EPYC).", "r²SCAN+rVV10 elastic constants in VASP, 6 runs (118 atoms): 555 to 1,070 s each on 16 vCPUs (AMD EPYC, Intel Xeon).", "HSE06 levels in VASP, 4 runs (118 atoms): 47 to 95 s each on 16 vCPUs (AMD EPYC, Intel Xeon).", "r²SCAN optical spectrum in VASP, 4 runs (118 atoms): 186 to 223 s each on 16 vCPUs (AMD EPYC).", "r²SCAN+rVV10 force constants in VASP, with no result: 471 s on 16 vCPUs (AMD EPYC)."]}